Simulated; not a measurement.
{"formula": "Co2PdPt", "space_group": "P4/nmm", "property": "band gap", "method": {"name": "HSE06, without phonons or spin–orbit coupling", "program": "dft", "known_error": "In our tests HSE06 closed several narrow gaps, of up to 0.3 eV, and an optical one of 0.75 eV. A zero can also be false where the real crystal has a lower symmetry."}, "notes": ["The remaining notes are on the crystal's structure and ground state.", "r²SCAN puts the magnetic metals Cr, Fe and Co too low in energy beside many of their compounds, so one that has been made can seem unstable, most of all where that element is among its competing phases.", "r²SCAN can give a metal moments that are too large, or that the real one lacks, and can choose the wrong order."], "structure": {"origin_choice": 2, "cell": {"a": 2.679, "c": 14.68}, "sites": [["Co", "2c", 0.25, 0.25, 0.0523], ["Co", "2c", 0.25, 0.25, 0.3054], ["Pd", "2c", 0.25, 0.25, 0.5713], ["Pt", "2c", 0.25, 0.25, 0.8212]], "relaxed_in": "r²SCAN", "starting_structure": "a calculated one from the Alexandria database"}, "values": {"band_gap_eV": 0.0}, "ground_state": {"method": "r²SCAN", "program": "dft", "energy_above_hull_meV_per_atom": 34, "band_gap_eV": 0.0, "band_gap_with_spin_orbit_eV": 0.0, "magnetic_order": "ferromagnetic"}, "notes_on_the_results": {"notes": ["Neither spin has a gap at the Fermi level in HSE06."]}, "run_times": {"this_property": ["HSE06 single point with band energies (8 atoms, 162 k-points, bands at 7 k-points, spin-polarised): 4.9 min on 16 vCPUs (AMD EPYC).", "HSE06 single point (8 atoms, 162 k-points, spin-polarised): 1.9 min on 16 vCPUs (Intel Xeon).", "Together these used 1.8 vCPU-hours."]}}